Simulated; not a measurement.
{"material": "amorphous Ge₆Te₆₀Se₃₄", "family": "selector and phase-change alloys", "design": {"base": "Te", "second": "Se", "second_percent": 34, "third": "Ge", "third_percent": 6, "fourth": null, "fourth_percent": 0}, "nominal_atomic_percent": {"Ge": 6.0, "Se": 34.0, "Te": 60.0}, "method": "A learned potential (a NEP) made 4 melts of about 100 atoms at 1400 K. The DFT code then cooled them on r²SCAN+rVV10's own forces, from 1200 to 300 K at 14 K/ps under 0.3 GPa, at Γ, with large-core PAW datasets, a cutoff of 300 eV, a smearing of 0.15 eV, steps of 10 fs and a loose convergence of the electrons. It then relaxed the atoms and the volume at 0 K, with its usual datasets. The load was chosen to bring six trial glasses near their measured densities when a learned potential cooled them. So fast a quench leaves more disorder than a real glass has, and the composition may really crystallise or unmix. The DFT code calculated the cells in r²SCAN+rVV10 at Γ, without spin. A cell counts as relaxed if no force is over 0.15 eV/Å. A learned potential proposes how the ions follow a strain or a field, and directions in which it slides are pinned. That can leave one cell's modulus a fifth too high. The moduli are Voigt's averages, an upper bound. Neighbours are counted within 0.4 Å of the sum of their covalent radii but not across four-membered rings, and their means are over the atoms. The mean bond length averages each kind of bond's median. The formation energy is from the elements' crystals, in the same build and at the same cutoff but on their own k-meshes, with no correction. The electrons' responses are plain r²SCAN's. ε∞ and the Born charges are by perturbation theory, on a shifted 2×2×2 mesh. The spectrum is the DFT code's, of independent electrons on a 2×2×2 mesh, with the empty bands raised by HSE06's shift. Tauc's line is fitted where α is 100,000 to 400,000 per cm. The index is at 1550 nm, from that spectrum alone. The index leaves out the defects' absorption, below the Tauc gap or under 0.25 eV in r²SCAN. From that cut up to the foot of the range of Tauc's fit, or to 0.2 eV above the cut if that is higher, ε₂ is capped by a curve of Tauc's form, (1 − cut/E)², which is scaled to meet the spectrum there, so that ε₂ falls to zero with no step. That shape is a choice. The index's standard error holds the cut and the cap still. A nearly gapless cell's index can be a fifth from the others'. In plain r²SCAN the mean gap of the cells is 0.66 eV at Γ, but 0.33 eV on the spectrum's mesh, so a gap at Γ can overstate a cell's band gap.", "check_against_measurements": "None of these values has been checked against measurements.", "density_g_per_cm3": {"mean": 5.17, "standard_error": 0.014, "cells": 4}, "youngs_modulus_gpa": null, "refractive_index": {"mean": 3.812, "standard_error": 0.057, "cells": 4}, "static_dielectric_constant": {"mean": 20.788, "standard_error": 0.663, "cells": 3}, "tauc_gap_ev": {"mean": 0.823, "standard_error": 0.032, "cells": 4}, "mean_coordination": {"mean": 2.265, "standard_error": 0.019, "cells": 4}, "mean_bond_length_angstrom": {"mean": 2.636, "standard_error": 0.004, "cells": 4}, "formation_energy_ev_per_atom": {"mean": 0.054, "standard_error": 0.003, "cells": 4}, "reuss_lower_bound_on_youngs_modulus_gpa": null, "neighbours": {"Ge": {"Se": {"number": 2.833, "median_distance_angstrom": 2.391}, "Te": {"number": 1.083, "median_distance_angstrom": 2.621}}, "Se": {"Ge": {"number": 0.5, "median_distance_angstrom": 2.391}, "Se": {"number": 0.162, "median_distance_angstrom": 2.361}, "Te": {"number": 1.324, "median_distance_angstrom": 2.583}}, "Te": {"Ge": {"number": 0.108, "median_distance_angstrom": 2.621}, "Se": {"number": 0.75, "median_distance_angstrom": 2.583}, "Te": {"number": 1.4, "median_distance_angstrom": 2.812}}}, "spectrum": {"note": "Near and below the gap it includes the defect states that so fast a quench leaves. There one cell's transition can dominate, and so coarse a mesh can exaggerate it.", "photon_energy_ev": [0.3, 0.8, 1.3, 1.8, 2.3, 2.8, 3.3, 3.8], "epsilon_2": [0.0, 3.026, 5.28, 11.046, 14.156, 14.293, 12.768, 10.29]}, "each_cells_hse06_gap_between_levels_at_gamma_ev": [1.044, 1.086, 1.096, 0.503], "hse06_shift_of_the_spectrum_ev": 0.358, "each_cells_refractive_index": [3.843, 3.79, 3.669, 3.941], "notes_on_the_results": {"why_null": "Values of youngs_modulus_gpa and reuss_lower_bound_on_youngs_modulus_gpa that aren't known to be sound are left out.", "remarks": ["Cell 4 gave no response to a field. Its gap in r²SCAN is under 0.25 eV, at Γ or on a 2×2×2 mesh, which is too narrow for a response to a field.", "HSE06's highest filled and lowest empty levels at Γ may be a defect's.", "HSE06's shift is how much further apart it puts the six levels on each side of the gap, on average, than r²SCAN does.", "Tauc's line is fitted to the cells' mean r²SCAN spectrum of independent electrons, raised by HSE06's shift, where α is 100,000 to 400,000 cm⁻¹.", "The cells that have a spectrum have a mean density of 5.170 g/cm³.", "The index depends on the place and the shape of its cut. With a linear ramp from 0.2 eV below the cut to 0.2 eV above it, in place of the cap, it would be 4.075."]}, "run_times": ["melt and quench on a learned NEP in LAMMPS, and an anneal on PET-MAD-S 1.6, of which only 4 hot melts are used here, 6 runs (100 atoms): 619 to 651 s each on 4 vCPUs (Intel Xeon).", "r²SCAN+rVV10 dynamics in the DFT code, for one of a quench's four stages, 16 runs (100 atoms): 173 to 303 s each on one H100.", "r²SCAN+rVV10 relaxation, 4 runs (100 atoms): 207 to 440 s each on 8 vCPUs (AMD EPYC, Intel Xeon).", "r²SCAN optical spectrum and HSE06 levels in the DFT code, 4 runs (100 atoms): 155 to 538 s each on 16 vCPUs (AMD EPYC, Intel Xeon).", "r²SCAN+rVV10 elastic constants in the DFT code, with the ions' moves proposed by the learned potential PET-MAD-S 1.6, 4 runs (100 atoms): 291 to 492 s each on 16 vCPUs (AMD EPYC, Intel Xeon).", "r²SCAN response to a field in the DFT code, 3 runs (100 atoms): 35 to 41 s each on one H100.", "r²SCAN+rVV10 force constants in the DFT code, along moves proposed by the learned potential PET-MAD-S 1.6, 3 runs (100 atoms): 178 to 332 s each on 16 vCPUs (AMD EPYC, Intel Xeon)."]}